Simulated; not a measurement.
{"formula": "ScF3", "space_group": "Pm-3m", "property": "relaxed structure and ground state", "method": {"name": "rVV10", "program": "VASP 6.6.1", "in_general": "The crystal is relaxed with density functional theory in VASP, a plane-wave PAW code, using rVV10, a nonlocal van der Waals functional, with spin. DFT starts from a learned potential's guess (PET-MAD or PET-OMat) where that lies near the starting structure, and from the starting structure too where the guess goes far. A few collinear magnetic orders are tried wherever a moment survives, and the relaxation keeps the starting symmetry unless such an order lowers it. All this is at 0 K, for perfectly ordered crystals, without zero-point energy, spin–orbit coupling or a Hubbard U. VASP gives the energies, forces and stresses, and our own optimiser moves the atoms and the cell, with the stress corrected for the finite cutoff."}, "values": {"volume_Å3_per_atom": 16.76, "density_g_per_cm3": 2.53, "formation_energy_eV_per_atom": -4.088, "band_gap_eV": 6.12, "least_direct_gap_eV": 6.64, "magnetic_order": "none"}, "structure": {"cell": {"a": 4.062}, "sites": [["Sc", "1a", 0, 0, 0], ["F", "3d", 0.5, 0, 0]], "relaxed_in": "rVV10", "starting_structure": "a measured one from the Crystallography Open Database", "before_relaxation": {"space_group": "Pm-3m", "cell": {"a": 4.012}, "sites": [["Sc", "1a", 0, 0, 0], ["F", "3d", 0.5, 0, 0]]}}, "measured": ["Measured at 300 K: a = 4.012 Å (Hu et al., Journal of the American Chemical Society, 2014; COD 4127282). The relaxed volume is 3.8% larger."], "notes_on_the_results": {"notes": ["Relaxed ScF₃: space group Pm-3m, 4 atoms in the primitive cell, 16.76 Å³ per atom, 2.53 g/cm³", "Neighbours: Sc has 6 F at 2.03 Å [ScF₆ octahedron]. F has 2 Sc at 2.03 Å (180° apart).", "Formation energy: −4.088 eV per atom, from hcp Sc (space group P6_3/mmc) and F₂ molecules.", "Magnetism: no moments survive from a start with parallel spins.", "Band gap (rVV10): 6.12 eV, indirect, from R to Γ. The least direct gap is 6.64 eV, at Γ."]}, "run_times": {"this_calculation": ["VASP, rVV10 single point, 2 runs (4 atoms): 18 s (5×5×5 k-mesh, spin-polarised, light settings) and 19 s (500 k-points) on 16 vCPUs.", "The learned potential PET-OMat, finite-difference Hessian to precondition DFT's relaxation (4 atoms): 9 s on 4 vCPUs (Intel Xeon).", "VASP, rVV10 relaxation (4 atoms, 5×5×5 k-mesh, 2 steps): 21 s on 16 vCPUs (AMD EPYC).", "VASP, rVV10 single point with band energies (4 atoms, 128 k-points, bands at 53 k-points): 24 s on 16 vCPUs (AMD EPYC).", "Together these used 22 vCPU-minutes."]}}